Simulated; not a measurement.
{"formula": "Ca3YMg4", "space_group": "P4/mmm", "property": "relaxed structure and formation energy", "method": {"name": "r²SCAN", "program": "dft", "known_error": "On alloys and other crystals with few anions or none in our tests, it missed measured formation enthalpies by 0.05 eV per atom and volumes by 1.5% on average. Its competing phases and elements may have used any of our builds. Put on one zero, their energies agreed within 0.13 meV per atom in nine of ten, but about one magnetic run in fifty ended in another state."}, "notes": ["A learned potential took the relaxation's first steps, and DFT finished it. No distortion of lower symmetry was looked for, except any that an order of spins or orbitals brings, so the crystal may be unstable against one.", "The hull is built from a list of measured and predicted phases of these elements, in the same method. Most of those were relaxed by a learned potential and then loosely by DFT, which in a few left the potential's cell as it was.", "In our tests the cohesive energies of 22 transition metals missed by 0.4 eV per atom on average, and a compound carries its elements' errors in proportion.", "The states at the Fermi level are averaged over about 0.1 eV.", "A label such as Ca1 counts that element's sites, in the structure's order.", "The formation energy is relative to fcc Ca, hcp Y (ferromagnetic in r²SCAN, unlike the real metal; the moments lower that metal by about 40 meV per Y atom) and hcp Mg.", "Our list of phases has no other structure of this formula, so none was compared."], "caution": "Some of these results are doubtful; see the notes after them.", "structure": {"cell": {"a": 3.917, "c": 15.825}, "sites": [["Ca", "1a", 0, 0, 0], ["Ca", "2g", 0, 0, 0.2561], ["Y", "1b", 0, 0, 0.5], ["Mg", "2h", 0.5, 0.5, 0.1267], ["Mg", "2h", 0.5, 0.5, 0.3846]], "relaxed_in": "r²SCAN", "before_relaxation": {"source": "a calculated one from the Alexandria database", "space_group": "P4/mmm", "cell": {"a": 3.855, "c": 16.26}, "sites": [["Ca", "1a", 0, 0, 0], ["Ca", "2g", 0, 0, 0.2583], ["Y", "1b", 0, 0, 0.5], ["Mg", "2h", 0.5, 0.5, 0.1299], ["Mg", "2h", 0.5, 0.5, 0.3858]]}}, "values": {"formation_energy_eV_per_atom": -0.086, "energy_above_hull_meV_per_atom": 16, "cohesive_energy_eV_per_atom": 2.24, "band_gap_eV": 0.0, "states_at_fermi_level_per_eV_per_atom": 0.73, "unenhanced_sommerfeld_coefficient_mJ_per_K2_per_mol_of_atoms": 1.73, "density_g_per_cm3": 2.1, "volume_Å3_per_atom": 30.35, "magnetic_order": "ferromagnetic", "kind_of_order_is_decided_in_this_method": false, "net_moment_μB_per_formula_unit": 0.38, "dimensions_of_bonding": 3, "is_polar": false, "nearest_neighbours_Å": {"Y–Mg": 3.32, "Ca–Mg": 3.42}, "neighbours": {"Ca1": "8 Mg at 3.42 Å and 4 Ca at 3.92 Å", "Ca2": "8 Mg at 3.44 Å, 1 Y at 3.86 Å and 4 Ca at 3.92 Å", "Y": "8 Mg at 3.32 Å and 2 Ca at 3.86 Å", "Mg1": "8 Ca (4 at 3.42 and 4 at 3.44 Å)", "Mg2": "4 Y at 3.32 Å, 4 Ca at 3.44 Å and 1 Mg at 3.65 Å"}, "shortest_distances_of_other_pairs_Å": {"Y–Y": 3.92}, "lowest_mixture_of_other_formulas": [{"formula": "CaMg2", "space_group": "P6_3/mmc", "share_of_atoms": 0.562, "formation_energy_eV_per_atom": -0.131, "structure_is_from": "the Materials Project"}, {"formula": "YMg", "space_group": "Pm-3m", "share_of_atoms": 0.25, "formation_energy_eV_per_atom": -0.112, "structure_is_from": "the Materials Project"}, {"formula": "Ca", "share_of_atoms": 0.188}], "energy_above_that_mixture_meV_per_atom": 16}, "notes_on_the_results": {"notes": ["The relaxed crystal is itself among the listed phases, one from Alexandria.", "The magnetic order is undecided, since the lowest states are too close to rank with confidence. DFT often gives a metal weak moments that the real one lacks, so this one's may not be real."]}, "run_times": {"relaxation_and_ground_state": ["The learned potential PET-MAD, first guess at the structure, which DFT may not use (8 atoms): 9 s on 4 vCPUs (Intel Xeon).", "r²SCAN single point, 7 runs (8 atoms): from 9 s (243 k-points, light settings) to 30 s (392 k-points, spin-polarised) on 4 vCPUs (AMD EPYC), summing to 1.9 min.", "r²SCAN single point, 7 runs (spin-polarised): from 8 s (16 atoms, 100 k-points, light settings) to 28 s (32 atoms, 64 k-points, light settings) on 16 vCPUs (AMD EPYC), summing to 1.7 min.", "r²SCAN relaxation, 3 runs (spin-polarised): from 15 s (8 atoms, 196 k-points, 6 steps) to 36 s (16 atoms, 196 k-points, 4 steps) on 16 vCPUs (AMD EPYC), summing to 67 s.", "r²SCAN single point with band energies (8 atoms, 392 k-points, bands at 111 k-points, spin-polarised): 21 s on 16 vCPUs (AMD EPYC).", "Together these used 58 vCPU-minutes."]}}